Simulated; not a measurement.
{"formula": "RbK2CrO4", "space_group": "Fmm2", "property": "magnetic ordering temperature, exchange couplings and magnons", "method": {"name": "r²SCAN+U (U = 1 eV on Cr) fit to collinear orders' energies, with a classical Monte Carlo", "program": "The DFT code and UppASD 6.0.2", "known_error": "On oxides and fluorides with a U it was mostly too low, and came within a quarter of the measured ordering temperature for 7 of 9 in our first test but only 1 of 11 in a second, where it gave 0.1 to 2 times the measured one, and it was far too high for a ferromagnetic iodide."}, "notes": ["These values belong to the calculated collinear order, which may well not be the real one, and another order would have others.", "The couplings are from the energies of collinear orders, with the relaxed crystal held. 16 runs were made, in cells of up to 32 atoms. The k-meshes have 30 to 80 points.", "The model leaves out anisotropy, which can hold a collinear order against a small gain.", "The Curie–Weiss temperature is much rougher than an ordering temperature, and can have the wrong sign where couplings compete.", "A coupling's neighbours are the number of such pairs that an atom of its first site has, on average.", "With the same couplings, quantum spins S would have mean-field and Curie–Weiss temperatures (S + 1)/S times as large as these classical ones.", "With a U the couplings and magnons may still be too strong. Classical spins order too low, which can hide that in the temperature.", "The remaining notes are on the crystal's structure and ground state.", "r²SCAN+U can choose the wrong magnetic order, or give one to a crystal that really has none."], "caution": "Some of these results are doubtful; see the notes after them.", "values": {"neel_temperature_K": null, "mean_field_temperature_K": null, "curie_weiss_temperature_K": -2.9, "model_keeps_the_order": false, "magnon_bandwidth_meV": null, "mean_spins_with_what_they_induce_μB": {"Cr": 1.0}, "chief_couplings": [{"pair": "Cr–Cr", "distance_Å": 5.49, "neighbours": 4, "spins": "opposed", "J_meV": -0.09}, {"pair": "Cr–Cr", "distance_Å": 6.09, "neighbours": 4, "spins": "opposed", "J_meV": -0.07}, {"pair": "Cr–Cr", "distance_Å": 6.42, "neighbours": 4, "spins": "parallel", "J_meV": -0.02}, {"pair": "Cr–Cr", "distance_Å": 7.21, "neighbours": 2, "spins": "parallel", "J_meV": 0.01}, {"pair": "Cr–Cr", "distance_Å": 8.29, "neighbours": 2, "spins": "parallel", "J_meV": -0.04}]}, "structure": {"cell": {"a": 8.288, "b": 9.815, "c": 7.213}, "sites": [["Rb", "4a", 0, 0, 0], ["K", "8b", 0.25, 0.25, 0.1963], ["Cr", "4a", 0, 0, 0.5066], ["O", "8c", 0, 0.1515, 0.3885], ["O", "8d", 0.1674, 0, 0.6431]], "relaxed_in": "r²SCAN+U (U = 1 eV on Cr)", "starting_structure": "a calculated one from the Alexandria database"}, "ground_state": {"method": "r²SCAN+U", "program": "dft", "energy_above_hull_meV_per_atom": 38, "magnetic_order": "antiferromagnetic", "kind_of_order_is_decided_in_this_method": false}, "notes_on_the_results": {"notes": ["They are fitted to E = −Σ J e·e over pairs of unit vectors, so a positive J favours parallel spins. There are 5 couplings, out to 8.3 Å, which take in those of longer bonds. The fit misses the energies by 0.00 meV per spin, where those energies span 0.61 meV per spin.", "All of one atom's couplings add up to: Cr +0.47 meV. In such a sum each counts as positive where it favours this order. In the model, parallel spins lie 0.60 meV per spin above this order, with the structure held.", "Cooled in UppASD, the model ends in a spiral or canted state, under 0.01 meV per spin below this order. That gain is 1.6% of the cooled state's energy. In that state the Cr–Cr pairs at 5.49 Å that are opposed in this order have a mean cosine of −0.81, and the Cr–Cr pairs at 8.29 Å that are parallel in this order have a mean cosine of +0.31.", "In a classical Monte Carlo (UppASD) the cooled state orders at 1.2 K, against 1.8 K in mean field. Since that state isn't the collinear order that was calculated, neither of its temperatures is given as a value.", "The remaining notes are on the crystal's structure and ground state.", "The magnetic order is undecided, since the lowest states are too close to rank with confidence.", "The gap depends on the order: in r²SCAN+U and on the same k-points, another state, with a net moment of 1.0 μB per formula unit, has a gap that is 0.14 eV narrower.", "In our tests on oxides of tetravalent or pentavalent Cr, so narrow a gap in r²SCAN with a U was typically a quarter of HSE06's. So it may be several times too narrow, though the only one that we could set against measurement was too wide."]}, "run_times": {"this_property": ["r²SCAN+U single point, 6 runs (16 atoms, spin-polarised): from 22 s to 52 s (both of those: 72 k-points) on 4 vCPUs (Intel Xeon), summing to 3.9 min.", "r²SCAN+U single point, 10 runs (spin-polarised): from 19 s (32 atoms, 32 k-points) to 67 s (32 atoms, 30 k-points) on 16 vCPUs (Intel Xeon), summing to 5.8 min.", "UppASD, classical Heisenberg Monte Carlo temperature scan with the model's ground state (2 spins and 16 couplings per cell, supercells of some thousands of spins): 20 s on 16 vCPUs (Intel Xeon).", "Together these used 1.9 vCPU-hours."]}}